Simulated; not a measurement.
{"formula": "C18H4F4N4S4", "space_group": "P-1", "property": "electric field gradients and quadrupole couplings", "method": {"name": "r²SCAN+rVV10", "program": "dft", "known_error": "In our tests on 74 crystals, 83 quadrupole couplings of various elements lay typically 10% from the measured ones, and within 25% four times in five, though small ones can be far off."}, "notes": ["The gradients are for atoms at rest. Vzz is the tensor's principal value of largest size. A coupling is the size of eQVzz/h, for the isotope's tabulated quadrupole moment Q (Stone, IAEA, INDC(NDS)-0833, 2021). A site's number counts its element's sites in the structure's order.", "Our tests had no ²H, and no ¹⁴N in a molecule. Where water or a CH₃, NH₃ or NH₄ group turns, a measured coupling is an average, and can be far smaller."], "caution": "Some of these results are doubtful; see the notes after them.", "structure": {"cell": {"a": 4.291, "b": 6.5, "c": 14.861, "alpha": 82.45, "beta": 91.92, "gamma": 77.38}, "sites": [["C", "2i", 0.0483, 0.0135, 0.1245], ["C", "2i", 0.0619, 0.6133, 0.8581], ["C", "2i", 0.0882, 0.2217, 0.0992], ["C", "2i", 0.0853, 0.469, 0.4648], ["C", "2i", 0.1401, 0.0327, 0.8068], ["C", "2i", 0.2546, 0.6554, 0.7863], ["C", "2i", 0.2909, 0.8676, 0.76], ["C", "2i", 0.3998, 0.2434, 0.3526], ["C", "2i", 0.4307, 0.4576, 0.3254], ["H", "2i", 0.0303, 0.4538, 0.8793], ["H", "2i", 0.177, 0.1918, 0.7873], ["N", "2i", 0.4011, 0.4929, 0.7421], ["N", "2i", 0.4685, 0.9144, 0.6891], ["S", "2i", 0.179, 0.2026, 0.4471], ["S", "2i", 0.229, 0.6492, 0.3881], ["F", "2i", 0.2032, 0.8611, 0.0794], ["F", "2i", 0.2801, 0.2541, 0.0324]], "relaxed_in": "r²SCAN+rVV10", "starting_structure": "a measured one from the Crystallography Open Database"}, "values": {"sites": {"C1": {"Vzz_1e21_V_per_m2": 3.94, "asymmetry": 0.97}, "C2": {"Vzz_1e21_V_per_m2": 1.99, "asymmetry": 0.1}, "C3": {"Vzz_1e21_V_per_m2": 3.87, "asymmetry": 0.99}, "C4": {"Vzz_1e21_V_per_m2": 2.3, "asymmetry": 0.13}, "C5": {"Vzz_1e21_V_per_m2": 2.25, "asymmetry": 0.23}, "C6": {"Vzz_1e21_V_per_m2": -2.03, "asymmetry": 0.8}, "C7": {"Vzz_1e21_V_per_m2": -2.02, "asymmetry": 0.82}, "C8": {"Vzz_1e21_V_per_m2": -1.73, "asymmetry": 0.43}, "C9": {"Vzz_1e21_V_per_m2": -1.7, "asymmetry": 0.47}, "H1": {"Vzz_1e21_V_per_m2": 2.88, "asymmetry": 0.08, "isotope": "2H", "quadrupole_coupling_size_MHz": 0.199, "highest_NQR_line_MHz": 0.153}, "H2": {"Vzz_1e21_V_per_m2": 2.73, "asymmetry": 0.07, "isotope": "2H", "quadrupole_coupling_size_MHz": 0.189, "highest_NQR_line_MHz": 0.145}, "N1": {"Vzz_1e21_V_per_m2": -9.07, "asymmetry": 0.09, "Vzz_axis": "at 56° to its shortest bond (to C)", "isotope": "14N", "quadrupole_coupling_size_MHz": 4.48, "highest_NQR_line_MHz": 3.46}, "N2": {"Vzz_1e21_V_per_m2": -9.1, "asymmetry": 0.12, "Vzz_axis": "at 56° to its shortest bond (to C)", "isotope": "14N", "quadrupole_coupling_size_MHz": 4.5, "highest_NQR_line_MHz": 3.51}, "S1": {"Vzz_1e21_V_per_m2": -19.7, "asymmetry": 0.89, "isotope": "33S", "quadrupole_coupling_size_MHz": 33.0, "highest_NQR_line_MHz": 18.6}, "S2": {"Vzz_1e21_V_per_m2": -20.3, "asymmetry": 0.87, "isotope": "33S", "quadrupole_coupling_size_MHz": 34.0, "highest_NQR_line_MHz": 19.1}, "F1": {"Vzz_1e21_V_per_m2": 27.9, "asymmetry": 0.18}, "F2": {"Vzz_1e21_V_per_m2": 28.0, "asymmetry": 0.19}}}, "ground_state": {"method": "r²SCAN+rVV10", "program": "dft", "energy_above_hull_meV_per_atom": 302, "magnetic_order": "none"}, "notes_on_the_results": {"notes": ["By Löwdin's projections, N1's p orbital along the axis of Vzz holds 1.59 electrons, and the two across it 1.15 each on average; N2's p orbital along the axis of Vzz holds 1.60 electrons, and the two across it 1.14 each on average. These counts move charge from anions to cations, so they compare only between sites with like neighbours, and to about 0.03 electron. In our tests such counts followed large changes of a gradient, but not always those of about 10%.", "Where the asymmetry is near 1, Vzz's sign and axis say little.", "The remaining notes are on the crystal's structure and ground state.", "Its cell's a ends 11% longer than in the measured structure from which it began, which is beyond the usual error.", "In our tests on crystals of molecules, so narrow a gap in r²SCAN+rVV10 was typically 25 to 40% narrower than HSE06's, which may itself be too narrow."]}, "run_times": {"this_property": ["r²SCAN+rVV10 single point with electric field gradients (34 atoms, 108 k-points): 17 s on 16 vCPUs (AMD EPYC).", "r²SCAN+rVV10 single point (34 atoms, 108 k-points): 27 s on 16 vCPUs (AMD EPYC).", "Together these used 12 vCPU-minutes."]}}